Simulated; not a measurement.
{"formula": "MnCoRuAl", "space_group": "F-43m", "property": "Bader charges", "method": {"name": "r²SCAN, with Bader's analysis of the density", "program": "our DFT code", "known_error": "In our tests on over 100 crystals, our DFT code's and VASP's mean charges of an element differed by 0.01 e in the median, and by about 0.3 e at most, in perchlorates, where our DFT code's match a calculation with all the electrons."}, "notes": ["A Bader charge is not an oxidation state: in a salt it's usually smaller, and in an alloy it also counts how the atoms share the space.", "Our own script averages the atoms' charges, and gives any maximum of the density on a bond between two like atoms of a non-metal or metalloid to those atoms.", "Electrons between the atoms, as in an electride, count as an atom's unless the density has a maximum there.", "The remaining notes are on the crystal's structure and ground state.", "r²SCAN puts the magnetic metals Cr, Fe and Co too low in energy beside many of their compounds, so one that has been made can seem unstable, most of all where that element is among its competing phases.", "r²SCAN can give a metal moments that are too large, or that the real one lacks, and can choose the wrong order."], "caution": "The crystal's structure or ground state is in some doubt; see the notes after the results.", "structure": {"cell": {"a": 5.863}, "sites": [["Mn", "4a", 0, 0, 0], ["Co", "4c", 0.25, 0.25, 0.25], ["Ru", "4d", 0.75, 0.75, 0.75], ["Al", "4b", 0.5, 0.5, 0.5]], "relaxed_in": "r²SCAN", "starting_structure": "a calculated one from the Open Quantum Materials Database"}, "values": {"mean_charges_e": {"Mn": 0.62, "Co": -0.68, "Ru": -1.84, "Al": 1.89}, "mean_basin_volumes_Å3": {"Mn": 10.3, "Co": 13.9, "Ru": 20.6, "Al": 5.6}}, "ground_state": {"method": "r²SCAN", "program": "our DFT code", "energy_above_hull_meV_per_atom": 47, "magnetic_order": "antiferromagnetic"}, "notes_on_the_results": {"notes": ["The remaining notes are on the crystal's structure and ground state.", "In its magnetic order, a distortion strains the crystal by up to 0.8% and shifts atoms by up to 0.04 Å, which is averaged out in the structure that is given."]}, "run_times": {"this_property": ["Our DFT code, r²SCAN single point with Bader charges (8 atoms, 864 k-points, spin-polarised): 73 s on 4 vCPUs (AMD EPYC)."]}}